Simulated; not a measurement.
{"step": "HCOOH* → HCO* + OH*", "covered_by": "PhEt*, 3 in the cell, or 1.7 a nm²", "abbreviations": {"PhEt": "ethylbenzene, C8H10"}, "face": "Mo(110)", "about": "Part of a network of reactions for the thermal atomic layer deposition of Mo on itself. The slab was cut from the crystal at rev-vdW-DF2's lattice (a = 3.149 Å), and is 6.7 Å thick, with its lowest 50% of atoms held. In rev-vdW-DF2's tests of this slab with Cl, CO and an adatom, a finer k-mesh than the energies' moved an energy of adsorption by up to 0.03 eV (1.5%), a wider cell (where the site was the same) by 0.02 eV (0.8%), and more held layers by 0.02 eV (0.9%), where the percentages are of those energies' mean size. ", "method": "Plane-wave PAW DFT in our DFT code. rev-vdW-DF2 made the structures and vibrations, from starts that learned potentials proposed, and r²SCAN+rVV10, optB88-vdW and RPBE are single points on those structures. optB88-vdW is close kin to rev-vdW-DF2, so their agreement shows little. RPBE has no dispersion, so it binds large fragments too weakly, to the slab and to each other. A star marks what is adsorbed. Energies are electronic, with no zero-point energy unless they say so. PET-MAD ran with D3 dispersion. The slab is Mo100, with its lowest 50 atoms held, in a cell of 1.75 nm² by 25 Å, with a dipole correction. Its k-mesh is 2×2 shifted for structures and 3×3 for energies, which are extrapolated from a Gaussian smearing of 0.2 eV. Each energy had a search for lower electronic states. rev-vdW-DF2's also tested for a magnet, and the other methods have spin only where it found one. In a bond or a structure the slab's atoms are marked (s) and the layer's (l), and z is from the slab's highest atom under the layer alone. Atoms count as bonded within 1.22 times the sum of their covalent radii plus 0.1 Å, and hollows of different stacking aren't told apart. Wavenumbers are with the slab held still, so by the reduced mass the stretch of a bond to one of its atoms is too low, by up to about half where that atom is much the lighter. The layer is held still too, so the stretch of a heavy atom's bond to one of its light atoms can be several times too low. The layer's copies are spectators, and whatever the equation names is added to them. Every structure has that same count, which stay whole on the slab but are arranged anew, and its energy is taken against the layer alone, as its own search arranged it, which needn't be the lowest way. What is added can squeeze the spectators into the rest of a small cell, which can cost more than on a wide face at this coverage. Only a metal atom that is added, bare or in a complex, may bond to spectators, and not if one of its ligands is their like. Any other bond to one counts as another species, and so as another step. Whether such a layer would form, or last at a process's temperature, isn't tested here. Each reactant and product is at its lowest found, in a cell of its own with the whole layer.", "the_layer_alone_in_rev-vdW-DF2": {"copies_by_their_bonds": {"C to 1 Mo (×3); C to 2 Mo (×2); C to 3 Mo": 3}}, "search": "The learned potential PET-MAD began 18 scans and 40 guesses with the bonds half made, tried tops in 64 further arrangements of the spectators, and refined the lowest. DFT tried 3 of its lowest paths, and a lower one may exist. Moves between sites, of the spectators too, are taken to be faster than the step.", "known_errors": ["Against 15 barriers of small molecules on Ru, Rh, Ir and NiAl, derived from measurements (three are those of functionals that match molecular beams, one of them RPBE), the mean absolute error was 0.41 eV (46% of the mean size) in rev-vdW-DF2, 0.50 (55%) in r²SCAN+rVV10, 0.35 (39%) in optB88-vdW and 0.16 (18%) in RPBE. On average rev-vdW-DF2 put the 7 from the gas 0.56 eV (77%) too low, the 5 splittings on the surface 0.29 eV (31%) too low and the 3 recombinations 0.28 eV (22%) too high. In rev-vdW-DF2, 29 differences between them of over 0.2 eV (0.87 on average) were 58% off, and 86% had the right sign. So rev-vdW-DF2 missed our pass mark (0.2 eV and 25%, with differences under 50% off and 85% right in sign). RPBE met it. Trends between faces are barely tested. No measured case had a halogen, a precursor or a large ligand, or was on Mo or a silicide.", "That check is of clean faces. Among spectators only two values were checked, water's binding among O on Ru and CO's barrier to burning among O on Rh (with 0.44 of a layer, against the measured 0.5), and the mean absolute error was 0.18 eV (20% of the mean size) in rev-vdW-DF2, 0.33 (37%) in r²SCAN+rVV10, 0.18 (21%) in optB88-vdW and 0.27 (30%) in RPBE. These are too few for a pass.", "A lower arrangement may exist. A fragment that is no step's reactant has seldom had such a start.", "Of 161 random states and tops on covered faces, a search twice as long from another seed found one lower by over 0.1 eV for 29 (18%), by 1.12 eV at most, and only a higher one for 25. It found one for 1 of the 2 that had none.", "In 14 random cases with no spin in the narrower cells, VASP's r²SCAN+rVV10 gave the saddles' heights over their two ends within 0.008 eV of this program's on average (1.0% of their mean size), and 0.04 eV at worst."], "outcome": "The top is a saddle that was converged on DFT's forces, with a negative curvature along its mode. DFT relaxations from its two sides gave the structures before and after it. Those could stop at 0.05 eV/Å, so either may be a shelf and no true minimum.", "top_above_the_reactants_eV": {"covered": {"rev-vdW-DF2": 0.39, "r²SCAN+rVV10": 0.41, "optB88-vdW": 0.37, "RPBE": 0.33, "range": "0.08 eV, 21% of their mean size (0.04 eV without RPBE)"}, "clean": {"rev-vdW-DF2": 0.25, "r²SCAN+rVV10": 0.28, "optB88-vdW": 0.22, "RPBE": 0.21}}, "top_above_the_free_molecule_eV": {"covered": {"rev-vdW-DF2": -1.32, "r²SCAN+rVV10": -1.54, "optB88-vdW": -1.39, "RPBE": -0.1, "range": "1.44 eV, 132% of their mean size (0.22 eV without RPBE)", "signs": "agree"}, "clean": {"rev-vdW-DF2": -1.44, "r²SCAN+rVV10": -1.65, "optB88-vdW": -1.5, "RPBE": -0.46}}, "top_above_the_products_eV": {"covered": {"rev-vdW-DF2": 1.71, "r²SCAN+rVV10": 1.86, "optB88-vdW": 1.68, "RPBE": 1.57, "range": "0.29 eV, 17% of their mean size (0.18 eV without RPBE)"}, "clean": {"rev-vdW-DF2": 1.75, "r²SCAN+rVV10": 1.91, "optB88-vdW": 1.72, "RPBE": 1.6}}, "reaction_energy_eV": {"covered": {"rev-vdW-DF2": -1.32, "r²SCAN+rVV10": -1.45, "optB88-vdW": -1.31, "RPBE": -1.25, "range": "0.20 eV, 15% of their mean size (0.14 eV without RPBE)", "signs": "agree"}, "clean": {"rev-vdW-DF2": -1.5, "r²SCAN+rVV10": -1.63, "optB88-vdW": -1.49, "RPBE": -1.39}}, "rise_of_the_top_from_the_clean_face_eV": {"rev-vdW-DF2": 0.12, "r²SCAN+rVV10": 0.11, "optB88-vdW": 0.11, "RPBE": 0.36, "range": "0.25 eV, 143% of their mean size (0.01 eV without RPBE)", "signs": "agree"}, "rates": {"about": "By transition-state theory, at kT/h over the highest in free energy of the top and the two sides, with no tunnelling, diffusion or count of equivalent paths. Where two fragments meet, a constant is per site, and is to be multiplied by both coverages. The adsorbate's atoms vibrate harmonically on a rigid slab, with imaginary modes and those under 50 cm⁻¹ raised to that, which understates the entropy of what is loosely bound. They leave out the layer's own vibrations and the entropy of its arrangements.", "°C": [200, 300, 400], "forward": {"rev-vdW-DF2_zero_point_change_to_the_top_eV": -0.08, "rev-vdW-DF2_prefactor_over_the_top_at_300_°C_per_s": "1.6e+13", "log10_rate_constant_per_s": {"rev-vdW-DF2": [9.8, 10.5, 11.0], "r²SCAN+rVV10": [9.6, 10.3, 10.8], "optB88-vdW": [10.0, 10.6, 11.1], "RPBE": [10.5, 11.0, 11.4], "range": [0.9, 0.7, 0.6], "range_without_RPBE": [0.4, 0.3, 0.3]}}, "backward": {"rev-vdW-DF2_zero_point_change_to_the_top_eV": 0.01, "rev-vdW-DF2_prefactor_over_the_top_at_300_°C_per_s": "9.2e+12", "log10_rate_constant_per_s": {"rev-vdW-DF2": [-5.3, -2.1, 0.1], "r²SCAN+rVV10": [-6.9, -3.5, -1.0], "optB88-vdW": [-5.1, -1.9, 0.3], "RPBE": [-3.9, -1.0, 1.1], "range": [3.0, 2.5, 2.1], "range_without_RPBE": [1.8, 1.6, 1.3]}}, "from_the_gas": {"about": "Of an ideal gas that is trapped at every collision, and then either leaves or takes this step, on 15 sites a nm². It assumes a free way to where the path begins, which may be a ready hole in the layer, so the real chance may be orders of magnitude lower.", "collisions_per_site_and_s_at_10_Pa": [12000.0, 11000.0, 10000.0], "log10_chance_per_collision_if_the_way_in_is_free": {"rev-vdW-DF2": [0.0, 0.0, 0.0], "r²SCAN+rVV10": [0.0, 0.0, 0.0], "optB88-vdW": [0.0, 0.0, 0.0], "RPBE": [-3.0, -3.2, -3.3], "range": [3.0, 3.2, 3.3], "range_without_RPBE": [0.0, 0.0, 0.0]}}}, "in_rev-vdW-DF2": {"apart": {"HCOOH*": "O to 2 Mo; C to 1 Mo; O to 1 Mo", "HCO*": "C to 3 Mo; O to 2 Mo", "OH*": "O to 3 Mo"}, "along_the_path": {"before": {"eV_against_the_top_on_the_structures_mesh": -0.36, "parting_C2–O4_Å": 1.49, "bonded": "O to 2 Mo; C to 1 Mo; O to 1 Mo"}, "top": {"eV_against_the_top_on_the_structures_mesh": 0.0, "parting_C2–O4_Å": 1.76, "bonded": "O to 2 Mo (×2); C to 1 Mo"}, "after": {"eV_against_the_top_on_the_structures_mesh": -1.21, "parting_C2–O4_Å": 3.08, "bonded": "O to 2 Mo; C to 2 Mo; O to 3 Mo"}}, "at_the_top": {"bonds_to_the_slab_Å": {"O1–Mo(s)": [2.14, 2.3], "C2–Mo(s)": [2.19], "O4–Mo(s)": [2.17, 2.45]}, "own_bonds_Å": {"O1–C2": 1.36, "C2–H3": 1.11, "C2–O4": 1.76, "O4–H5": 0.98}, "bader_charge_e": -1.21, "bader_charges_e": {"O1": -1.13, "C2": 0.44, "H3": 0.02, "O4": -1.08, "H5": 0.53}, "work_function_eV": {"the_layer_alone": 3.58, "with_it": 3.46}, "wavenumbers_cm-1": "362i 136 177 180 335 352 374 454 503 771 1024 1041 1193 2855 3482", "to_the_nearest_spectators_Å": ["O1–H(l) 2.53", "O1–H(l) 2.71", "O4–H(l) 3.06"], "structure_Å": "O1 0.00 0.00 1.63; C2 1.32 0.31 1.73; H3 1.61 0.62 2.76; O4 2.01 -1.31 1.72; H5 1.97 -1.89 2.52; Mo(s) -0.63 1.09 -0.10; Mo(s) 0.38 -1.47 -0.10; Mo(s) 2.20 1.08 -0.11; Mo(s) 3.14 -1.56 -0.11; H(l) -0.38 2.31 2.58; H(l) -0.66 -2.37 2.77; H(l) 4.94 -1.51 2.59"}}, "notes": ["Some of the clean face's values are from a cell of another width."], "doubts": ["The barrier to getting through the layer from the gas has no estimate here, and may be what limits this step."], "run_times": ["a search for a fragment's layers with the learned potential PET-MAD (226 atoms): 3,383 s on 16 vCPUs (AMD EPYC).", "anneals by molecular dynamics, and relaxations with a learned potential, and not DFT (154 atoms): 136 s on one shared H100.", "relaxations with a learned potential, and not DFT (154 atoms): 2 s on one shared H100.", "rev-vdW-DF2 relaxation of a slab in our DFT code, 5 runs (154 atoms): 256 to 736 s each on 16 vCPUs (AMD EPYC, Intel Xeon).", "a run of our DFT code that needed more memory, 2 runs (154 to 159 atoms): 186 to 1,000 s each on 16 vCPUs (AMD EPYC, Intel Xeon).", "rev-vdW-DF2 single point on a slab in our DFT code, with a search for lower electronic states, 2 runs (154 to 159 atoms): 259 to 532 s each on 32 vCPUs (AMD EPYC, Intel Xeon).", "a search for a fragment's poses with the learned potential PET-MAD (105 atoms): 440 s on 16 vCPUs (AMD EPYC).", "a search for a step's saddles with the learned potential PET-MAD, 2 runs (105 to 159 atoms): 1,473 to 1,618 s each on 16 vCPUs (AMD EPYC, Intel Xeon).", "a search for a fragment's poses among spectators with the learned potential PET-MAD (159 atoms): 808 s on 16 vCPUs (AMD EPYC).", "rev-vdW-DF2 search for a saddle and its ends in our DFT code, with the learned potential PET-MAD choosing the steps (159 atoms): 10,548 s on 16 vCPUs (Intel Xeon).", "rev-vdW-DF2 single point on a slab in our DFT code, with a search for lower electronic states, 2 runs (154 atoms): 61 to 548 s each on 16 vCPUs (AMD EPYC).", "r²SCAN+rVV10 single point on a slab in our DFT code, with a search for lower electronic states, 2 runs (154 to 159 atoms): 332 to 605 s each on 16 vCPUs (AMD EPYC).", "optB88-vdW single point on a slab in our DFT code, with a search for lower electronic states, 2 runs (154 to 159 atoms): 117 to 400 s each on 16 vCPUs (AMD EPYC, Intel Xeon).", "RPBE single point on a slab in our DFT code, with a search for lower electronic states, 2 runs (154 to 159 atoms): 88 to 103 s each on 16 vCPUs (AMD EPYC).", "rev-vdW-DF2 force constants of an adsorbate by finite differences in our DFT code (159 atoms): 1,694 s on 16 vCPUs (AMD EPYC)."]}